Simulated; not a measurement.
{"property": "formation energy and charge levels of a defect in a 2D semiconductor or insulator", "host": "monolayer MoTe₂ (2H)", "formula": "MoTe2", "defect": "Sb on a site of Mo beside a vacancy on a site of Te", "symbol": "Sb_Mo–v_Te", "series": ["Atoms on a site of Mo, beside a vacancy on a site of Te, in monolayer MoTe₂, with what is put in changing", "Monolayers with Sb on the site of a cation beside a vacancy on the site of an anion, with the host changing"], "method": "Plane-wave PAW DFT in our DFT code, on a free-standing monolayer that repeats only in its plane, with no symmetry and no vibrations. r²SCAN+rVV10 made 120 rough relaxations in a cell of 36 sites at one k-point, from different sites, remade bonds, random moves and net spins, and from the lowest neutral shapes among 120 relaxations in a learned potential. The search had no starts from the learned potential PET-MAD. In 3,051 other cases its starts gave a neutral form over 0.1 eV (4% of a typical gap) below the other first starts' in 1.0%, and such a form of another defect in 2.4%. That test covered only neutral states. r²SCAN+rVV10 relaxed the lowest few at each charge in the main cell of 108 sites at Γ, and HSE06, which has no dispersion here, relaxed the lowest few of those, and each charge's shape at the next. r²SCAN+rVV10 also tried HSE06's lowest. rev-vdW-DF2 relaxed only r²SCAN+rVV10's lowest, or failing that HSE06's. Each of these three functionals has its own lattice, which is held. Forces were brought under 0.025 eV/Å. The charges from −2 to +2 were tried. The screened hybrid is a single point on HSE06's structure. It is r²SCAN with a share of exact exchange that follows the sheet's calculated screening, from 5% at short range to 100% at long range. Spin–orbit coupling is only in the values that name it, which are single points with any moment along the normal. Each listed charge's lowest state in the main cell was tested by our DFT code's search for lower electronic states. A charged cell is corrected to a lone defect by our own form of the dielectric-slab correction (after Komsa and others, Phys. Rev. X 4, 031044), with r²SCAN+rVV10's static polarisabilities and the far atoms' potentials.", "lab_check_and_known_error": "This kind missed its lab check for levels, sites and ionisation energies, and passed it for the type of doping. The levels were measured by tunnelling in Mo and W dichalcogenides on substrates, while these sheets are free, and are themselves uncertain by 0.1 to 0.35 eV. With spin–orbit shifts added, HSE06's one-electron levels missed 21 measured depths by 0.30 eV on average (14% of the gap, against a mark of 10%), mostly by being shallower, and ordered 87% of clearly different pairs rightly. Its charge transition levels missed 12 by 0.29 eV (15%), the screened hybrid's by 0.27 (14%), and both ordered only 55% rightly. HSE06 had the measured type of doping in 24 of 26 cases, and the site, shape or spin in 10 of 14, some of them measured on thicker crystals, and two hosts' ionisation energies missed by 3% on average. Before doubtful measurements were set aside those were 25 of 29, 10 of 15 and, for three hosts, 6%. No formation energy was checked against a measurement. In r²SCAN+rVV10, and mostly in Mo and W dichalcogenides, a cell about twice as large moved formation energies and levels by 0.02 eV on average (under 1% of the mean energy or gap), though a shallow carrier's can move by 0.2. In that functional VASP repeated 49 formation energies to 0.02 eV on average (0.7% of their mean size), and 99 levels to under 0.01 eV (0.3% of the gap). In 59 cases from across this kind, a search with three times the starts found an HSE06 state that was over 0.1 eV lower (4% of a typical gap) at 10 of 195 charges, by up to 0.85 eV, though at none in a Mo or W dichalcogenide.", "definitions": "A defect counts as named while its guests stay near their sites and no other atom leaves its own by most of a bond. Other defects of the same atoms, such as swaps, weren't searched in full. Charge transition levels are thermodynamic, between the lowest shapes and spins found at each charge, and include the weakly screened energy of charging a sheet in vacuum. Of the band gaps, only the screened hybrid's and G₀W₀'s have that energy too, so a level just beyond another method's edge (a negative depth) can be inside a free sheet's gap. The screened hybrid's depths can be a few tenths of an eV too large, as its gap is mostly wider than G₀W₀'s and lacks spin–orbit coupling. A substrate or a dielectric would narrow the gap, and make donors and acceptors shallower. A carrier spreads over the cell if its mean weight on the outer half of the atoms is over 60% of that on all. A charge that is only such a carrier isn't counted, and a method that doesn't hold a charge has no value for its levels. A defect that is positive at mid-gap acts as a donor, and one that is negative as an acceptor, while a neutral one may still be a deep trap. There two charges are given where a level lies within 0.1 eV, and a neutral defect's spread carrier counts as given up. The screening length is 2π times the in-plane polarisability. One-electron levels are Kohn–Sham eigenvalues above that method's valence band, aligned by the far atoms with no charge correction. They're among the ten bands on either side of the last filled one, less those that spread over the cell. Without spin or spin–orbit coupling each holds two electrons. HSE06's solid reservoirs have r²SCAN+rVV10's cells, which are scaled to its own minimum unless they hold layers, chains or molecules. In a limit that is rich in one of the host's elements, the monolayer sets the other's, and no further compound is considered. A method in which the monolayer is unstable against its elements has no such limits. Heights count from the bent sheet, and nearest atoms are in Å from the defect's middle, with z along the normal. Moments are Hirshfeld's. A small v is a vacancy.", "notes": ["In HSE06 and r²SCAN+rVV10 neutral Sb_Mo–v_Te is metastable, since the same atoms are lower as another defect, which is described at the end. No barrier between them was calculated, and no other neutral value is of that form.", "Sb_Mo–v_Te(+1) has another spin within 0.05 eV in HSE06, so its spin is undecided.", "Sb_Mo–v_Te(+1) has opposed moments in HSE06, which favours them, so it may be a broken-symmetry stand-in for the true spin state. Its largest moment is 1.0 μB there, and 0.9 in r²SCAN+rVV10.", "Sb_Mo–v_Te(0) has opposed moments in HSE06, which favours them, so it may be a broken-symmetry stand-in for the true spin state. Its largest moment is 1.0 μB there, and 0.9 in r²SCAN+rVV10.", "Sb_Mo–v_Te(-1) has opposed moments in HSE06, which favours them, so it may be a broken-symmetry stand-in for the true spin state. Its largest moment is 1.5 μB there, and 1.2 in r²SCAN+rVV10.", "Sb_Mo–v_Te(-2) is counted, in r²SCAN+rVV10 and the runs that start from it, with another shape. There: One Sb lies 0.49 Å along the normal and 1.16 Å sideways from a site of Mo, with 2 Mo at 2.75 and 2.81 Å and 4 Te at 2.85, 3.05, 3.10 and 3.30 Å. From it, that site's other neighbours are 1 Te at 3.84 Å. A site of Te is empty, and around it Mo–Mo is 3.65 Å, against 3.54 Å in the perfect sheet. The two sites are 2.72 Å apart. The sheet bends by 0.2 Å across the cell.", "Sb_Mo–v_Te(-2) has opposed moments in HSE06, which favours them, so it may be a broken-symmetry stand-in for the true spin state. Its largest moment is 1.4 μB there, and 0.7 in r²SCAN+rVV10.", "In HSE06 the level to the charge +2 lies well inside the valence band, and isn't listed.", "In HSE06 the charge +1 is stable over less than 0.15 eV, which is within the method's error.", "In HSE06 and the screened hybrid the charge -2 is stable over less than 0.15 eV, which is within the method's error."], "host_values": {"lattice_constants_Å": {"HSE06": [3.512], "r²SCAN+rVV10": [3.54], "rev-vdW-DF2": [3.538]}, "bonds_in_HSE06_Å": {"Mo–Te": [2.7]}, "band_gap_eV": {"HSE06": 1.57, "screened hybrid": 1.9, "r²SCAN+rVV10": 1.17, "rev-vdW-DF2": 1.11, "r²SCAN+rVV10 with spin–orbit coupling": 1.04, "G₀W₀ from r²SCAN, on HSE06's structure": 1.67}, "valence_band_from_the_vacuum_eV": {"HSE06": -5.22, "screened hybrid": -5.4, "r²SCAN+rVV10": -5.08, "rev-vdW-DF2": -5.08, "r²SCAN+rVV10 with spin–orbit coupling": -4.95}, "static_screening_length_in_r²SCAN+rVV10_Å": 67.6, "carriers_trapped_by_the_perfect_sheet": {"about": "In the same cells and methods, the sheet with no defect was searched for a pair of holes or of electrons that traps itself, from joined atoms and broken bonds, and in HSE06 for a single carrier, from a few distortions. A positive depth means that they are lower trapped than in the band, and a negative one that the state is metastable. No barrier to trapping was calculated, and none of this was checked against a measurement.", "states": [{"carriers": "an electron", "structure_in_HSE06": "No bond is made or broken. The largest moment is 0.78 μB, on Mo.", "transition": "(0/-1)", "below_the_conduction_band_eV": {"HSE06": -0.06, "screened hybrid": 0.02}}, {"carriers": "two electrons", "structure_in_HSE06": "No bond is made or broken. The largest moment is 0.80 μB, on Mo.", "transition": "(0/-2)", "below_the_conduction_band_eV": {"HSE06": -0.33, "screened hybrid": -0.24}}]}, "formation_energy_eV_per_formula_unit": {"HSE06": -1.0, "r²SCAN+rVV10": -0.66, "rev-vdW-DF2": -0.53}}, "formation_energy_when_neutral_eV": {"caution": "Some of these results are doubtful; see the notes after them.", "from solid Sb (R-3m), bcc Mo and solid Te (P3_121)": {"HSE06": 4.57, "r²SCAN+rVV10": 4.35, "rev-vdW-DF2": 4.14}, "on the two limits": "They are lower bounds, since a guest's own compounds with the host's elements may form first, which can raise them by several eV.", "Mo-rich, with Sb from solid Sb (R-3m)": {"HSE06": 4.07, "r²SCAN+rVV10": 4.02, "rev-vdW-DF2": 3.87}, "Te-rich, with Sb from solid Sb (R-3m)": {"HSE06": 3.57, "r²SCAN+rVV10": 3.69, "rev-vdW-DF2": 3.61}, "notes_on_the_results": {"caution": ["At the charge 0 the same atoms were 0.1 eV lower as another defect, in r²SCAN+rVV10, which isn't counted."]}}, "energy_to_part_it_into_its_two_neutral_defects_eV": {"HSE06": 1.74, "r²SCAN+rVV10": 1.69, "rev-vdW-DF2": 1.64}, "charge_with_the_Fermi_level_at_mid_gap": {"HSE06": "0 or -1", "screened hybrid": "0", "r²SCAN+rVV10": "0", "rev-vdW-DF2": "0"}, "charges_stable_within_the_gap": {"HSE06": [1, 0, -1, -2], "screened hybrid": [1, 0, -1, -2]}, "charge_transition_levels": [{"transition": "(+1/0)", "caution": "Some of these results are doubtful; see the notes after them.", "from_the_vacuum_eV": {"HSE06": -5.15, "screened hybrid": -5.09, "r²SCAN+rVV10": -5.13, "rev-vdW-DF2": -5.19, "r²SCAN+rVV10 with spin–orbit coupling": -5.1}, "above_the_valence_band_eV": {"HSE06": 0.07, "screened hybrid": 0.31, "r²SCAN+rVV10": -0.06, "rev-vdW-DF2": -0.11, "r²SCAN+rVV10 with spin–orbit coupling": -0.15}, "below_the_conduction_band_eV": {"HSE06": 1.5, "screened hybrid": 1.6, "r²SCAN+rVV10": 1.23, "rev-vdW-DF2": 1.22, "r²SCAN+rVV10 with spin–orbit coupling": 1.19}, "notes_on_the_results": {"caution": ["At the charge 0 the same atoms were 0.1 eV lower as another defect, in r²SCAN+rVV10, which isn't counted."]}}, {"transition": "(0/-1)", "caution": "Some of these results are doubtful; see the notes after them.", "from_the_vacuum_eV": {"HSE06": -4.33, "screened hybrid": -4.27, "r²SCAN+rVV10": -4.36, "rev-vdW-DF2": -4.32, "r²SCAN+rVV10 with spin–orbit coupling": -4.34}, "above_the_valence_band_eV": {"HSE06": 0.88, "screened hybrid": 1.13, "r²SCAN+rVV10": 0.71, "rev-vdW-DF2": 0.76, "r²SCAN+rVV10 with spin–orbit coupling": 0.6}, "below_the_conduction_band_eV": {"HSE06": 0.69, "screened hybrid": 0.77, "r²SCAN+rVV10": 0.46, "rev-vdW-DF2": 0.35, "r²SCAN+rVV10 with spin–orbit coupling": 0.43}, "notes_on_the_results": {"caution": ["At the charge 0 the same atoms were 0.1 eV lower as another defect, in r²SCAN+rVV10, which isn't counted."]}}, {"transition": "(-1/-2)", "caution": "Some of these results are doubtful; see the notes after them.", "from_the_vacuum_eV": {"HSE06": -3.69, "screened hybrid": -3.65, "r²SCAN+rVV10": -3.66, "rev-vdW-DF2": -3.77, "r²SCAN+rVV10 with spin–orbit coupling": -3.65}, "above_the_valence_band_eV": {"HSE06": 1.53, "screened hybrid": 1.75, "r²SCAN+rVV10": 1.42, "rev-vdW-DF2": 1.31, "r²SCAN+rVV10 with spin–orbit coupling": 1.29}, "below_the_conduction_band_eV": {"HSE06": 0.04, "screened hybrid": 0.15, "r²SCAN+rVV10": -0.25, "rev-vdW-DF2": -0.2, "r²SCAN+rVV10 with spin–orbit coupling": -0.26}, "notes_on_the_results": {"caution": ["In HSE06 and the screened hybrid the perfect sheet's own level for trapped electrons is deeper than this one or within 0.2 eV of it, so in this step the defect holds them little better, if at all. At the charge -2, r²SCAN+rVV10 has another shape or spin than HSE06, and rev-vdW-DF2 starts from that. At the charge -2 the same atoms were 0.3 eV lower as another defect, in r²SCAN+rVV10's rough search, though against the neutral state the counted one then gained most of that in the main cell."]}}], "agreement_of_the_methods": "HSE06, r²SCAN+rVV10 and rev-vdW-DF2 agree on the sign of the formation energy from the elements, and span 0.43 eV, or 9% of the largest. HSE06, screened hybrid, r²SCAN+rVV10 and rev-vdW-DF2 agree on its charge at mid-gap, though a level lies close to there. From the vacuum, the 4 functionals' (+1/0) levels span 0.10 eV, or 6% of HSE06's gap. From the vacuum, the 4 functionals' (0/-1) levels span 0.09 eV, or 6% of HSE06's gap. From the vacuum, the 4 functionals' (-1/-2) levels span 0.12 eV, or 8% of HSE06's gap.", "states": [{"charge": 1, "method": "HSE06", "net_spin_μB": 2, "structure": "One Sb lies 0.57 Å along the normal and 0.93 Å sideways from a site of Mo, with 3 Mo at 2.73, 3.10 and 3.42 Å and 4 Te at 2.85 (×2), 3.00 and 3.08 Å. From it, that site's other neighbours are 1 Te at 3.94 Å. A site of Te is empty, and around it Mo–Mo is 3.52 Å, against 3.51 Å in the perfect sheet. The two sites are 2.71 Å apart. The sheet bends by 0.2 Å across the cell.", "largest_moments_μB": ["Mo 1.04", "Mo 0.62", "Mo -0.42", "Te 0.30", "Mo 0.24", "Te 0.17", "Mo 0.14"], "Bader_charges_e": ["Sb +0.28"], "one_electron_levels_in_the_gap_eV": {"HSE06": ["0.05: up, filled, 53% on Mo, 44% on Te", "0.81: up, empty, 66% on Mo, 31% on Te", "1.17: up, empty, 52% on Mo, 40% on Te, 8% on Sb", "1.32: up, empty, 72% on Mo, 27% on Te", "0.58: down, empty, 57% on Mo, 41% on Te", "0.87: down, empty, 50% on Te, 48% on Mo", "1.18: down, empty, 61% on Mo, 34% on Te, 5% on Sb", "1.34: down, empty, 66% on Mo, 31% on Te"], "r²SCAN+rVV10 with spin–orbit coupling": ["0.18: empty", "0.37: empty", "0.45: empty", "0.64: empty", "0.72: empty", "0.82: empty", "0.92: empty"]}, "charge_correction_eV": 0.64, "nearest_atoms": ["Sb 0.27 -0.63 0.55", "Te 1.26 -2.38 -1.47", "Te -2.06 -2.40 1.51", "Mo 1.53 1.72 -0.05", "Te 1.71 -2.55 2.09", "Te -2.17 -2.55 -1.88", "Mo -1.97 1.83 -0.27", "Te -0.24 0.82 -2.03", "Mo 3.27 -1.30 0.13", "Te -3.64 0.60 1.55", "Te -1.97 3.61 1.72", "Te 1.46 3.67 1.78", "Te 3.23 0.74 1.86", "Mo 1.55 -4.52 0.14", "Mo -2.12 -4.57 -0.06", "Mo -3.94 -1.49 -0.20", "Te 3.29 0.64 -1.77"], "next_states_found": [{"higher_by_eV": {"HSE06": 0.02}, "net_spin_μB": 0, "structure": "One Sb lies 0.62 Å along the normal and 0.95 Å sideways from a site of Mo, with 2 Mo at 2.72 and 3.08 Å and 4 Te at 2.83, 2.85, 3.01 and 3.05 Å. From it, that site's other neighbours are 1 Te at 3.99 Å. A site of Te is empty, and around it Mo–Mo is 3.61 Å, against 3.51 Å in the perfect sheet. The two sites are 2.71 Å apart. The sheet bends by 0.2 Å across the cell. Its moments are opposed (a broken-symmetry state), so this isn't a true gap between multiplets."}, {"higher_by_eV": {"HSE06": 0.1}, "net_spin_μB": 0, "structure": "One Sb lies 0.55 Å along the normal and 0.97 Å sideways from a site of Mo, with 3 Mo at 2.73, 3.10 and 3.26 Å and 4 Te at 2.84, 2.87, 3.01 and 3.05 Å. From it, that site's other neighbours are 1 Te at 3.94 Å. A site of Te is empty, and around it Mo–Mo is 3.43 Å, against 3.51 Å in the perfect sheet. The two sites are 2.71 Å apart. The sheet bends by 0.2 Å across the cell."}]}, {"charge": 0, "method": "HSE06", "net_spin_μB": 1, "structure": "One Sb lies 0.50 Å along the normal and 0.93 Å sideways from a site of Mo, with 3 Mo at 2.74, 3.13 and 3.33 Å and 4 Te at 2.83, 2.88, 3.00 and 3.08 Å. From it, that site's other neighbours are 1 Te at 3.87 Å. A site of Te is empty, and around it Mo–Mo is 3.45 Å, against 3.51 Å in the perfect sheet. The two sites are 2.71 Å apart. The sheet bends by 0.2 Å across the cell.", "largest_moments_μB": ["Mo 1.02", "Mo 0.59", "Mo -0.56", "Mo -0.46", "Te 0.40", "Mo -0.38", "Te 0.21"], "Bader_charges_e": ["Sb +0.27"], "one_electron_levels_in_the_gap_eV": {"HSE06": ["0.08: up, filled, 56% on Mo, 41% on Te", "0.96: up, empty, 64% on Mo, 31% on Te, 5% on Sb", "1.23: up, empty, 55% on Mo, 38% on Te, 7% on Sb", "0.10: down, filled, 66% on Mo, 33% on Te", "0.91: down, empty, 62% on Te, 35% on Mo", "1.16: down, empty, 55% on Mo, 39% on Te, 6% on Sb", "1.35: down, empty, 65% on Mo, 30% on Te"], "r²SCAN+rVV10 with spin–orbit coupling": ["0.05: filled", "0.51: empty", "0.55: empty", "0.68 (×2): empty", "0.82: empty"]}, "nearest_atoms": ["Sb 0.25 -0.62 0.47", "Te 1.27 -2.39 -1.49", "Te -2.01 -2.43 1.52", "Mo 1.54 1.73 -0.10", "Te 1.69 -2.53 2.06", "Mo -1.91 1.80 -0.27", "Te -2.14 -2.56 -1.87", "Te -0.20 0.85 -2.10", "Mo 3.28 -1.32 0.10", "Te -3.59 0.59 1.53", "Te -1.93 3.61 1.71", "Te 3.23 0.73 1.83", "Te 1.48 3.66 1.76", "Mo 1.56 -4.52 0.14", "Mo -2.10 -4.57 -0.02", "Mo -3.91 -1.51 -0.20", "Te 3.31 0.63 -1.79"], "next_states_found": [{"higher_by_eV": {"HSE06": 0.13}, "net_spin_μB": 3, "structure": "One Sb lies 0.54 Å along the normal and 0.94 Å sideways from a site of Mo, with 2 Mo at 2.72 and 3.12 Å and 4 Te at 2.84 (×2), 2.96 and 3.05 Å. From it, that site's other neighbours are 1 Te at 3.92 Å. A site of Te is empty, and around it Mo–Mo is 3.67 Å, against 3.51 Å in the perfect sheet. The two sites are 2.70 Å apart. The sheet bends by 0.2 Å across the cell. Its moments are opposed (a broken-symmetry state), so this isn't a true gap between multiplets."}]}, {"charge": -1, "method": "HSE06", "net_spin_μB": 2, "structure": "One Sb lies 0.46 Å along the normal and 0.97 Å sideways from a site of Mo, with 3 Mo at 2.73, 3.30 and 3.33 Å and 4 Te at 2.85, 2.92, 2.96 and 3.06 Å. From it, that site's other neighbours are 1 Te at 3.82 Å. A site of Te is empty, and around it Mo–Mo is 3.50 Å, against 3.51 Å in the perfect sheet. The two sites are 2.70 Å apart. The sheet bends by 0.2 Å across the cell.", "largest_moments_μB": ["Mo 1.46", "Mo -0.75", "Mo 0.73", "Mo 0.55", "Mo -0.43", "Mo -0.38", "Te 0.37"], "Bader_charges_e": ["Sb +0.35"], "one_electron_levels_in_the_gap_eV": {"HSE06": ["0.12: up, filled, 55% on Mo, 42% on Te", "0.30: up, filled, 57% on Mo, 38% on Te, 5% on Sb", "1.36: up, empty, 52% on Mo, 40% on Te, 8% on Sb", "1.52: up, empty, 72% on Mo, 25% on Te", "0.03: down, filled, 50% on Te, 46% on Mo", "0.17: down, filled, 62% on Mo, 37% on Te", "0.94: down, empty, 60% on Te, 37% on Mo", "1.29: down, empty, 54% on Mo, 40% on Te, 6% on Sb", "1.51: down, empty, 68% on Mo, 27% on Te, 5% on Sb"], "r²SCAN+rVV10 with spin–orbit coupling": ["0.00: filled", "0.06: filled", "0.10: filled", "0.20: filled", "0.67: empty", "0.71: empty", "0.81: empty", "0.97: empty"]}, "charge_correction_eV": 0.64, "nearest_atoms": ["Sb 0.22 -0.58 0.42", "Te 1.33 -2.42 -1.46", "Te -1.95 -2.43 1.51", "Mo 1.52 1.76 -0.12", "Te -2.10 -2.57 -1.87", "Te -0.20 0.83 -2.10", "Te 1.73 -2.55 2.04", "Mo -1.98 1.78 -0.30", "Mo 3.41 -1.49 0.10", "Te -3.58 0.55 1.56", "Te 3.21 0.65 1.76", "Te -1.93 3.59 1.67", "Te 1.48 3.65 1.76", "Mo 1.59 -4.56 0.14", "Mo -2.05 -4.59 -0.02", "Mo -3.86 -1.51 -0.20", "Te 3.31 0.54 -1.75"], "next_states_found": [{"higher_by_eV": {"HSE06": 0.08}, "net_spin_μB": 0, "structure": "One Sb lies 0.53 Å along the normal and 0.97 Å sideways from a site of Mo, with 3 Mo at 2.75 and 3.20 (×2) Å and 4 Te at 2.83, 2.92, 2.97 and 3.14 Å. From it, that site's other neighbours are 1 Te at 3.94 Å. A site of Te is empty, and around it Mo–Mo is 3.59 Å, against 3.51 Å in the perfect sheet. The two sites are 2.70 Å apart. The sheet bends by 0.2 Å across the cell. Its moments are opposed (a broken-symmetry state), so this isn't a true gap between multiplets."}, {"higher_by_eV": {"HSE06": 0.25}, "net_spin_μB": 0, "structure": "One Sb lies 0.29 Å along the normal and 0.88 Å sideways from a site of Mo, with 3 Mo at 2.79, 2.90 and 3.42 Å and 4 Te at 2.88 (×2), 3.05 and 3.08 Å. From it, that site's other neighbours are 1 Te at 3.64 Å. A site of Te is empty, and around it Mo–Mo is 3.26 Å, against 3.51 Å in the perfect sheet. The two sites are 2.71 Å apart. The sheet bends by 0.2 Å across the cell."}]}, {"charge": -2, "method": "HSE06", "net_spin_μB": 1, "structure": "One Sb lies 0.44 Å along the normal and 0.96 Å sideways from a site of Mo, with 3 Mo at 2.75, 3.22 and 3.44 Å and 4 Te at 2.85, 2.90, 3.00 and 3.04 Å. From it, that site's other neighbours are 1 Te at 3.87 Å. A site of Te is empty, and around it Mo–Mo is 3.44 Å, against 3.51 Å in the perfect sheet. The two sites are 2.71 Å apart. The sheet bends by 0.2 Å across the cell.", "largest_moments_μB": ["Mo 1.36", "Mo -0.80", "Mo 0.76", "Mo -0.74", "Mo 0.59", "Mo -0.40", "Te 0.16"], "Bader_charges_e": ["Sb +0.36"], "one_electron_levels_in_the_gap_eV": {"HSE06": ["0.15: up, filled, 59% on Mo, 39% on Te", "0.29: up, filled, 54% on Te, 39% on Mo, 7% on Sb", "0.34: up, filled, 55% on Te, 41% on Mo", "1.46: up, empty, 55% on Mo, 39% on Te, 6% on Sb", "0.06: down, filled, 54% on Te, 42% on Mo", "0.20: down, filled, 65% on Mo, 35% on Te", "0.54: down, filled, 62% on Te, 36% on Mo", "1.30: down, empty, 52% on Mo, 41% on Te, 7% on Sb", "1.52: down, empty, 65% on Mo, 29% on Te, 5% on Sb"], "r²SCAN+rVV10 with spin–orbit coupling": ["0.03 (×2): filled", "0.11: filled", "0.16 (×2): filled", "0.21 (×2): filled", "0.25: filled", "0.71: empty", "0.81: empty", "0.97: empty"]}, "charge_correction_eV": 2.6, "nearest_atoms": ["Sb 0.19 -0.57 0.38", "Te 1.37 -2.41 -1.45", "Te -1.93 -2.44 1.51", "Mo 1.52 1.78 -0.14", "Te -0.17 0.83 -2.13", "Mo -1.92 1.77 -0.29", "Te -2.10 -2.61 -1.97", "Te 1.76 -2.54 2.01", "Te -3.53 0.55 1.57", "Te 3.22 0.63 1.72", "Mo 3.48 -1.54 0.09", "Te -1.89 3.58 1.67", "Te 1.50 3.64 1.76", "Mo 1.65 -4.56 0.13", "Mo -2.05 -4.58 -0.03", "Mo -3.85 -1.54 -0.17", "Te 3.33 0.52 -1.74"], "next_states_found": [{"higher_by_eV": {"HSE06": 0.07}, "net_spin_μB": 3, "structure": "One Sb lies 0.51 Å along the normal and 1.20 Å sideways from a site of Mo, with 2 Mo at 2.74 and 2.83 Å and 4 Te at 2.84, 3.02, 3.14 and 3.31 Å. From it, that site's other neighbours are 1 Te at 3.84 Å. A site of Te is empty, and around it Mo–Mo is 3.56 Å, against 3.51 Å in the perfect sheet. The two sites are 2.70 Å apart. The sheet bends by 0.2 Å across the cell. Its moments are opposed (a broken-symmetry state), so this isn't a true gap between multiplets."}, {"higher_by_eV": {"HSE06": 0.07}, "net_spin_μB": 1, "structure": "One Sb lies 0.43 Å along the normal and 0.95 Å sideways from a site of Mo, with 3 Mo at 2.75, 3.09 and 3.35 Å and 4 Te at 2.87, 2.90, 3.03 and 3.09 Å. From it, that site's other neighbours are 1 Te at 3.81 Å. A site of Te is empty, and around it Mo–Mo is 3.59 Å, against 3.51 Å in the perfect sheet. The two sites are 2.71 Å apart. The sheet bends by 0.2 Å across the cell. Its moments are opposed (a broken-symmetry state), so this isn't a true gap between multiplets."}]}], "lowest_neutral_shapes_of_the_search": [{"method": "r²SCAN+rVV10, roughly, in the small cell", "above_the_lowest_eV": 0.0, "net_spin_μB": 1, "structure": "One Sb lies 0.69 Å along the normal and 1.02 Å sideways from a site of Mo, with 2 Mo at 2.72 and 3.14 Å and 4 Te at 2.86, 2.89, 3.02 and 3.09 Å. From it, that site's other neighbours are 1 Te at 4.06 Å. A site of Te is empty, and around it Mo–Mo is 3.70 Å, against 3.54 Å in the perfect sheet. The two sites are 2.72 Å apart."}, {"method": "r²SCAN+rVV10, roughly, in the small cell", "above_the_lowest_eV": 0.01, "net_spin_μB": 1, "structure": "One Sb lies 0.52 Å along the normal and 0.97 Å sideways from a site of Mo, with 3 Mo at 2.74, 3.21 and 3.32 Å and 4 Te at 2.86, 2.93, 2.97 and 3.12 Å. From it, that site's other neighbours are 1 Te at 3.89 Å. A site of Te is empty, and around it Mo–Mo is 3.49 Å, against 3.54 Å in the perfect sheet. The two sites are 2.71 Å apart."}, {"method": "r²SCAN+rVV10, roughly, in the small cell", "above_the_lowest_eV": 0.29, "net_spin_μB": 1, "structure": "One Sb lies 0.52 Å along the normal and 1.19 Å sideways from a site of Mo, with 2 Mo at 2.75 and 2.80 Å and 4 Te at 2.81, 3.21 (×2) and 3.26 Å. From it, that site's other neighbours are 1 Te at 3.77 Å. A site of Te is empty, and around it Mo–Mo is 3.55 Å, against 3.54 Å in the perfect sheet. The two sites are 2.72 Å apart."}, {"method": "r²SCAN+rVV10, roughly, in the small cell", "above_the_lowest_eV": 0.39, "net_spin_μB": 1, "structure": "One Sb lies 0.06 Å along the normal and 0.75 Å sideways from a site of Mo, with 5 Te at 2.81 (×2), 2.84 (×2) and 3.04 Å and 2 Mo at 2.99 Å. A site of Te is empty, and around it Mo–Mo is 3.88 Å, against 3.54 Å in the perfect sheet. The two sites are 2.72 Å apart. Of the host's atoms, these have drawn together: Mo–Mo from 3.54 to 3.18 Å."}], "the_same_neutral_atoms_as_another_defect": {"lower_by_eV": {"HSE06": 0.04, "r²SCAN+rVV10": 0.12}, "method": "HSE06", "net_spin_μB": 1, "structure": "One Sb lies 0.35 Å inwards from a site of Te, with 2 Mo at 2.73 Å and 1 Te at 2.84 Å. A site of Mo is empty, and around it Te–Te is 3.14, 3.19, 3.30, 3.35, 3.44 and 3.48 Å, against 3.51 and 3.57 Å in the perfect sheet. The two sites are 2.71 Å apart. Of the host's atoms, these have drawn together: Te–Te from 3.57 to 3.14 Å."}, "run_times": ["r²SCAN+rVV10 single point in our DFT code (36 atoms): 14 s on 4 vCPUs (AMD EPYC).", "r²SCAN+rVV10 rough relaxations of the search, up to eight in turn, in our DFT code, 26 runs (35 atoms): 78 to 2,287 s each on 4 vCPUs (AMD EPYC 9755).", "relaxations with a learned potential, and not DFT (35 atoms): 7 s on one shared H100.", "r²SCAN+rVV10 single point in our DFT code, 7 runs (107 to 108 atoms): 43 to 301 s each on 16 vCPUs (AMD EPYC, AMD EPYC 9755).", "r²SCAN+rVV10 relaxation in our DFT code, 19 runs (107 atoms): 143 to 1,919 s each on 16 vCPUs (AMD EPYC 9755, Intel Xeon 6975P-C, Intel Xeon Platinum 8488C).", "HSE06 single point in our DFT code (108 atoms): 14 s on one H100.", "HSE06 relaxation in our DFT code, 25 runs (107 atoms): 14 to 61 s each on one H100.", "r²SCAN+rVV10 search for a lower electronic state in our DFT code, 9 runs (107 atoms): 551 to 3,171 s each on 16 vCPUs (AMD EPYC 9755, Intel Xeon 6975P-C).", "HSE06 search for a lower electronic state in our DFT code, 7 runs (107 atoms): 54 to 81 s each on one H100.", "screened hybrid single point in our DFT code (108 atoms): 31 s on one H200.", "screened hybrid single point with a search for a lower electronic state in our DFT code, 5 runs (107 atoms): 152 to 181 s each on one H100.", "rev-vdW-DF2 single point in our DFT code (108 atoms): 26 s on 16 vCPUs (AMD EPYC).", "rev-vdW-DF2 relaxation with a search for a lower electronic state in our DFT code, 5 runs (107 atoms): 436 to 677 s each on 16 vCPUs (AMD EPYC 9755).", "r²SCAN+rVV10 spin–orbit single point in our DFT code (108 atoms): 15 s on one H200.", "r²SCAN+rVV10 spin–orbit single point with a search for a lower electronic state in our DFT code, 5 runs (107 atoms): 60 to 72 s each on one H100."]}